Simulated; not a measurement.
{"property": "binding of a point defect to a dislocation", "host": "Si", "host_structure": "diamond-cubic", "dislocation": "90° Shockley partial", "burgers_vector": "1/6⟨112⟩, 2.22 Å long", "line": "⟨110⟩", "glide_plane": "{111}", "form": "glide set, with the single-period reconstruction, which in r²SCAN lies 0.06 eV/Å above the lowest form found", "defect": "O in place of Si", "series": ["Substitutes for Si, and its vacancy, at the 90° Shockley partial (single period) in Si, by defect", "O in place of Si at the dislocations of Si, by dislocation", "Substitutional O at the 90° Shockley partial (single period) in diamond-cubic elements, by host"], "definition": "The defect's energy in the perfect crystal less that at its best place found at the core, each over the same cell without it, so that a positive value means attraction. The defect is defined by the atoms added and removed, and may take any shape. The main value has the Fermi level at the middle of each method's own gap, and on each side the charge that HSE06 makes stable there, among those found. The cores' own bands keep their filling.", "cell": "A periodic cell of 576 atoms, 15.4 Å long along the line, has two straight dislocations of opposite sign, joined by a ribbon of intrinsic stacking fault. Each lies 19 Å from the nearest other, and the cell was strained to cancel its mean stress, except along the line. One dislocation takes the defect.", "method": "Plane-wave PAW DFT in our DFT code, at 0 K, with no vibrations or spin–orbit coupling. Every run has a cutoff of 330 eV (the middle of its fade, and below the program's default for many elements) and Gaussian smearing of 0.01 eV. r²SCAN relaxed the structures, at its own lattice. The values in HSE06 and a dielectric-dependent r²SCAN hybrid (8.5% exact exchange, which is 1/ε∞ in r²SCAN) are single points on those. Each supercell's energy follows our DFT code's search for lower electronic states, magnetic ones included. The reference is a perfect supercell of 576 atoms with the same length along the line. Forces are under 0.02 eV/Å, at the k-point (¼, ¼, ¼). Charged cells have Kumagai and Oba's correction, with r²SCAN's static permittivity (a mean of 11.7), and the two cells are aligned by the potential at the atoms farthest from the cores. A charge counts only where our own test finds its carriers bound to the defect, and not spread through the cell or along a core. A carrier that only a hybrid's own relaxation would trap is missed.", "search": "At the core the learned potential PET-MAD made 64 relaxations, from unlike sites and from random leaps. At each charge of the main search another learned potential relaxed 44 starts. DFT relaxed 7 structures: the lowest of those and some sites picked for their strain or bonding. The perfect crystal was searched likewise, with 16 in DFT.", "known_errors": "This kind of calculation missed its small check against measurements. In Si, r²SCAN binds neutral O 44% and neutral B 90% more strongly than measured, and neutral Au 53% more weakly, though measurements average over sites. A weaker check of sites, mostly against images of nitride alloys, passed with 9 of 10: in eight cases in GaN, AlN and diamond (four from one experiment) r²SCAN puts the solute on the observed side of the core, as its size alone would, and in GaN it picks the dislocation that gathers more Al, but not the one that gathers more Mg. Binding energies in other hosts, and the charge levels, are unchecked. In 15 repeats, a cell with 1.8 times the atoms changed r²SCAN's binding by 0.025 eV (3%) on average, and by up to 0.08 eV (20%) for a charged dopant in GaAs. In 5, a longer line changed it by 0.016 eV (1%) on average. In 29 random cases, two searches from different seeds, one twice as wide and neither with exchanges of atoms, gave main values within 0.05 eV in 25. For a vacancy and an interstitial in SiC they differed by 0.6 and 0.7 eV (19 and 66%). In 6 cases the energy at some charge differed by over 0.1 eV, so the other charges and the levels are less sure. On 67 bindings in 14 semiconductors, r²SCAN in VASP differed by 0.024 eV (2%) on average, and at most by 0.18 eV (43%), for Cu in InP. That leaves out five in which VASP ended in another spin state, and those in which it gave no value. In 58 tests of r²SCAN, PBEsol and RPBE on small cells, these settings gave forces within 0.5% of those at 600 eV with the default cores.", "doubts": ["Some of these results are doubtful; see the notes after them."], "charge": {"at_the_core": 0, "in_the_perfect_crystal": 0}, "binding_energy_eV": {"r²SCAN": 2.05, "HSE06": 2.14, "dielectric-dependent r²SCAN hybrid": 2.12}, "agreement": "All find attraction. They span 0.09 eV, or 4% of their mean size.", "by_charge": {"+2": {"r²SCAN at the core": "not calculated", "r²SCAN in the perfect crystal": "leaves holes in a band"}, "+1": {"r²SCAN at the core": "not calculated", "r²SCAN in the perfect crystal": "2 Si at 1.70 Å, 1.0 μB, and metastable, as freeing carriers to a band gains 0.12 eV"}, "0": {"r²SCAN at the core": "2 Si at 1.69 Å, 0.0 μB", "r²SCAN in the perfect crystal": "2 Si at 1.69 Å, 0.0 μB", "binding_eV": {"r²SCAN": 2.05, "HSE06": 2.14}}, "−1": {"r²SCAN at the core": "not calculated", "r²SCAN in the perfect crystal": "2 Si at 1.67 Å, 1.0 μB"}}, "charge_levels": {"about": "Transitions between the charges that count, in eV above the perfect crystal's valence edge, so with no shallow, hydrogen-like ones. HSE06 has only the charges that r²SCAN makes stable, or nearly so, in or near its gap, at the core or in the crystal. The core's are given only within the window in which the clean core stays neutral, as judged by the clean array's bands and by opening a bond to trap two carriers.", "r²SCAN": {"crystal's_gap": 0.77, "in_the_perfect_crystal": {"0/−1": 0.64}, "window": [0.08, 0.59], "at_the_core": "none found", "binding_eV_with_the_Fermi_level_at_the_window's_ends": [2.05, 2.05]}, "HSE06": {"crystal's_gap": 1.15, "in_the_perfect_crystal": {"+1/0": 0.06, "0/−1": 0.91}, "window": [0.1, 0.98], "at_the_core": "none found", "binding_eV_with_the_Fermi_level_at_the_window's_ends": [2.14, 2.06]}}, "by_place": {"about": "r²SCAN's binding at each unlike place that it relaxed, with the charge 0 there and in the perfect crystal.", "columns": ["x from the core's middle (Å)", "y", "the clean site's volume (% over the crystal's)", "nearest atoms", "binding (eV)"], "rows": [[1.8, -0.9, -1.2, "2 Si at 1.69 Å", 2.05], [-1.6, -1.0, 0.0, "2 Si at 1.69 Å", 2.02], [-2.6, -0.3, 0.0, "2 Si at 1.67 Å", 2.01], [-2.7, -0.3, 1.1, "2 Si at 1.67 Å", 1.37], [-0.1, -4.0, -6.1, "3 Si at 1.83–1.86 Å", 0.89], [-8.7, 9.3, 0.0, "2 Si at 1.69 Å", 0.13, "between the dislocations"], [1.5, 2.9, 6.3, "2 Si at 1.69–1.70 Å", 0.11]]}, "structures_in_r²SCAN": {"about": "Of the main states. Atoms are given in Å from the guest, with z along the line, and at the core y normal to {111}. The crystal's nearest neighbours are 2.36 Å apart. A Löwdin charge depends on its basis, and suits only a comparison of the two places.", "clean_core": {"period_ang": 3.85, "in_7.70_ang_of_line": {"rings_of_3_4_5_or_7_atoms": {"5": 2, "7": 6}, "atoms_without_their_four_usual_neighbours": {}}, "shortest_and_longest_bonds_ang": {"Si–Si": [2.31, 2.45]}, "least_and_greatest_bond_angle_deg": [97, 134]}, "at_the_core": {"ang_from_the_core's_middle": 2.1, "side": "the extra half-plane's (compressed)", "clean_site's_Voronoi_volume_percent_over_the_crystal's": -1.2, "clean_site's_neighbours": {"Si": 4}, "electron's_potential_energy_at_the_clean_site_over_the_far_atoms'_eV": -0.08, "nearest_atoms": "2 Si at 1.69 Å", "ang_off_its_site": 1.14, "host_atoms_that_moved_over_0.3_bonds": 0, "Lowdin_charge_e": -0.77, "moment_added_to_the_cell_muB": 0.0, "atoms": ["O 0.00 0.00 0.00", "Si -0.07 -1.67 0.25", "Si 0.54 1.02 -1.24", "Si -0.22 1.22 2.68", "Si -0.58 0.34 -3.09", "Si 2.82 0.54 -1.41", "Si 0.98 -2.69 -1.56", "Si -2.60 0.52 2.06", "Si -2.21 -2.59 0.23", "Si 2.36 0.54 2.44", "Si -2.80 0.40 -2.03", "Si 0.86 -2.50 2.28", "Si 0.02 3.47 -1.40", "Si -3.64 1.30 0.07", "Si 3.11 -1.80 -1.53", "Si 3.66 1.36 0.60", "Si -0.14 -1.93 -3.45", "Si -3.28 -1.87 -1.72", "Si 3.03 -1.74 2.35"]}, "in_the_perfect_crystal": {"nearest_atoms": "2 Si at 1.69 Å", "ang_off_its_site": 1.08, "host_atoms_that_moved_over_0.3_bonds": 0, "Lowdin_charge_e": -0.78, "moment_added_to_the_cell_muB": 0.0, "relaxation_volume_from_the_cell's_pressure_ang3": -14.3, "atoms": ["O 0.00 0.00 0.00", "Si -1.59 -0.26 0.50", "Si 1.23 -0.26 -1.13", "Si 1.50 0.16 2.60", "Si 0.58 2.78 1.02", "Si 0.40 0.60 -3.14", "Si -1.79 -2.58 0.71", "Si 1.52 -2.58 -1.20", "Si -2.92 0.60 -1.24", "Si -0.69 -3.38 -1.20", "Si -1.82 -0.18 -3.17", "Si -2.68 0.61 2.53", "Si 3.54 0.61 -1.04", "Si -0.58 3.59 -0.99", "Si 1.50 -2.30 2.59"]}}, "notes_on_the_results": {"doubts": ["With the guest replaced by Si again, the dislocation relaxed up to 0.42 eV below the clean cell in r²SCAN. In every method such a fall is taken off the binding of each state whose core has changed in that way, which for the main one is 0.42 eV in r²SCAN, 0.43 eV in HSE06 and 0.43 eV in the dielectric-dependent r²SCAN hybrid. A state that is only about halfway there is unsure by the whole fall, and a level includes any difference between its two charges' falls."]}, "run_times": ["r²SCAN relaxation of the host alone in the dipole's cell, with a search for lower electronic states, in our DFT code (576 atoms): 340 s on 32 vCPUs (AMD EPYC).", "a search of a defect's sites and shapes, with the learned potential PET-MAD, 2 runs (576 atoms): 204 to 323 s each on 16 vCPUs (Intel Xeon).", "r²SCAN relaxation of the defect in the dipole's cell, with a search for lower electronic states, in our DFT code, 7 runs (576 atoms): 29 to 114 s each on one H100.", "relaxations with a learned potential, and not DFT, 8 runs (576 atoms): 4 to 13 s each on one shared H100.", "r²SCAN relaxation of the host after the guest has left, in the dipole's cell, with a search for lower electronic states, in our DFT code, 2 runs (576 atoms): 33 to 35 s each on one H100.", "HSE06 single point of the defect in the dipole's cell, with a search for lower electronic states, in our DFT code (576 atoms): 51 s on one H100.", "HSE06 single point of the host alone in the dipole's cell, with a search for lower electronic states, in our DFT code (576 atoms): 47 s on one H200.", "HSE06 single point of the host after the guest has left, in the dipole's cell, with a search for lower electronic states, in our DFT code (576 atoms): 48 s on one H100.", "r²SCAN relaxation of carriers that the clean core traps, in the dipole's cell, with a search for lower electronic states, in our DFT code, 2 runs (576 atoms): 328 to 1,663 s each on 32 vCPUs (AMD EPYC).", "dielectric-dependent r²SCAN hybrid single point of the defect in the dipole's cell, with a search for lower electronic states, in our DFT code (576 atoms): 66 s on one H100.", "dielectric-dependent r²SCAN hybrid single point of the host alone in the dipole's cell, with a search for lower electronic states, in our DFT code (576 atoms): 59 s on one H200.", "dielectric-dependent r²SCAN hybrid single point of the host after the guest has left, in the dipole's cell, with a search for lower electronic states, in our DFT code (576 atoms): 59 s on one H100.", "r²SCAN relaxation of the host alone in the perfect supercell, with a search for lower electronic states, in our DFT code (576 atoms): 321 s on 32 vCPUs (AMD EPYC).", "r²SCAN relaxation of the defect in the perfect supercell, with a search for lower electronic states, in our DFT code, 16 runs (576 atoms): 36 to 140 s each on one H100.", "HSE06 single point of the defect in the perfect supercell, with a search for lower electronic states, in our DFT code, 3 runs (576 atoms): 51 to 57 s each on one H100.", "HSE06 single point of the host alone in the perfect supercell, with a search for lower electronic states, in our DFT code (576 atoms): 47 s on one H100.", "dielectric-dependent r²SCAN hybrid single point of the defect in the perfect supercell, with a search for lower electronic states, in our DFT code (576 atoms): 66 s on one H100.", "dielectric-dependent r²SCAN hybrid single point of the host alone in the perfect supercell, with a search for lower electronic states, in our DFT code (576 atoms): 56 s on one H200."]}